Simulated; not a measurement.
{"formula": "KSr3Br7", "space_group": "C2/m", "property": "relaxed structure and formation energy", "method": {"name": "r²SCAN+rVV10", "program": "dft"}, "notes": ["A learned potential took the relaxation's first steps, and DFT finished it. No distortion of lower symmetry was looked for, except any that an order of spins or orbitals brings, so the crystal may be unstable against one.", "The hull is built from a list of measured and predicted phases of these elements, in the same method. Most of those were relaxed by a learned potential and then loosely by DFT, which in a few left the potential's cell as it was.", "A label such as Sr1 counts that element's sites, in the structure's order.", "The formation energy is relative to bcc K, fcc Sr (ferromagnetic in r²SCAN+rVV10, unlike the real metal; the moments lower that metal by about 8 meV per Sr atom) and solid Br₂.", "Our list of phases has no other structure of this formula, so none was compared.", "The gap of a halide in r²SCAN+rVV10 is typically 25 to 35% too narrow, by our tests."], "values": {"formation_energy_eV_per_atom": -2.294, "energy_above_hull_meV_per_atom": 64, "cohesive_energy_eV_per_atom": 3.85, "band_gap_eV": 4.44, "gap_is_direct": true, "least_direct_gap_eV": 4.44, "density_g_per_cm3": 3.76, "volume_Å3_per_atom": 34.54, "magnetic_order": "none", "dimensions_of_bonding": 3, "is_polar": false, "nearest_neighbours_Å": {"Sr–Br": 2.98, "K–Br": 3.25}, "neighbours": {"K": "8 Br (2 at 3.25, 2 at 3.75 and 4 at 3.77 Å, the nearest two 180° apart)", "Sr1": "6 Br (2 at 2.98 and 4 at 3.04 Å) [SrBr₆ octahedron, angles 78 to 102°]", "Sr2": "7 Br at 3.04 to 3.19 Å [distorted SrBr₇ pentagonal bipyramid]", "Br1": "2 Sr at 3.04 Å (180° apart) and 2 K at 3.75 Å", "Br2": "3 Sr (1 at 2.98 and 2 at 3.14 Å) and 1 K at 3.25 Å", "Br3": "3 Sr (1 at 3.04, 1 at 3.07 and 1 at 3.19 Å) and 1 K at 3.77 Å"}, "lowest_mixture_of_other_formulas": [{"formula": "KSr2Br5", "space_group": "P2_1/c", "share_of_atoms": 0.727, "formation_energy_eV_per_atom": -2.334, "structure_is_from": "the Materials Project"}, {"formula": "SrBr2", "space_group": "P4/n", "share_of_atoms": 0.273, "formation_energy_eV_per_atom": -2.424, "structure_is_from": "the Materials Project"}], "energy_above_that_mixture_meV_per_atom": 64}, "structure": {"cell": {"a": 9.612, "b": 11.215, "c": 7.505, "beta": 110.08}, "sites": [["K", "2a", 0, 0, 0], ["Sr", "2b", 0, 0.5, 0], ["Sr", "4h", 0, 0.2708, 0.5], ["Br", "2c", 0, 0, 0.5], ["Br", "4i", 0.3439, 0, 0.2806], ["Br", "8j", 0.1723, 0.2899, 0.2247]], "relaxed_in": "r²SCAN+rVV10", "before_relaxation": {"source": "a calculated one from the Alexandria database", "space_group": "C2/m", "cell": {"a": 10.092, "b": 11.211, "c": 8.014, "beta": 114.41}, "sites": [["K", "2a", 0, 0, 0], ["Sr", "2b", 0, 0.5, 0], ["Sr", "4h", 0, 0.272, 0.5], ["Br", "2c", 0, 0, 0.5], ["Br", "4i", 0.3519, 0, 0.2596], ["Br", "8j", 0.1599, 0.2854, 0.2394]]}}, "notes_on_the_results": {"notes": ["Through its 6 Br, Sr1 shares edges with 4 Sr, and corners with 4 Sr (Sr–Br–Sr 139°). Through its 7 Br, Sr2 shares edges with 5 Sr, and corners with 3 Sr. That count leaves out K.", "No moments survive from a start with parallel spins.", "The band gap is direct, at Γ."], "on_the_method": {"known_error": "On compounds with a large volume per atom in our tests, it missed measured formation enthalpies by 0.06 eV per atom and volumes by 1.7% on average. Its competing phases and elements may have used any of our builds. Put on one zero, their energies agreed within 0.13 meV per atom in nine of ten, but about one magnetic run in fifty ended in another state."}}, "run_times": {"relaxation_and_ground_state": ["The learned potential PET-MAD, first guess at the structure, which DFT may not use (11 atoms): 14 s on 4 vCPUs (AMD EPYC).", "r²SCAN+rVV10 single point (11 atoms, 3×3×3 k-mesh, spin-polarised): 18 s on 4 vCPUs (Intel Xeon).", "r²SCAN+rVV10 single point (11 atoms, 96 k-points): 5 s on 16 vCPUs (Intel Xeon).", "r²SCAN+rVV10 relaxation (11 atoms, 3×3×3 k-mesh, 6 steps): 9 s on 16 vCPUs (Intel Xeon).", "r²SCAN+rVV10 single point with band energies (11 atoms, 3×3×3 k-mesh, bands at 72 k-points): 9 s on 16 vCPUs (Intel Xeon).", "r²SCAN+rVV10 single point with band energies (11 atoms, 3×3×3 k-mesh, bands at 5 k-points): 11 s on 4 vCPUs (Intel Xeon).", "Together these used 9.0 vCPU-minutes."]}}